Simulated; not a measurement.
{"formula": "CaBi2O4", "space_group": "C2/c", "property": "point defect", "of": {"defect": "O vacancy", "site": ["O", "8f", 0.1019, 0.062, 0.2844]}, "method": {"name": "DD-RSH-CAM supercell at one k-point, with the atoms held where r²SCAN left them after a search in PBEsol, and corrected for its size", "program": "VASP 6.6.1, with our DFT code for the band gap and the permittivities, and pydefect 0.10.1 for the correction", "known_error": "Seven anion vacancies' levels were 0.2 eV from measured ones on average."}, "notes": ["The remaining notes are on the crystal's structure and ground state.", "With spin–orbit coupling a gap in r²SCAN is usually too narrow, so it needn't be nearer the real one than the gap without."], "caution": "Some of these results are doubtful; see the notes after them.", "values": {"host_band_gap_eV": 4.57, "stable_charges": [2, 1, 0], "further_charges_may_be_stable": true, "transition_levels": [{"charges": "+2/+1", "above_valence_band_eV": 3.13, "below_conduction_band_eV": 1.45}, {"charges": "+1/0", "above_valence_band_eV": 3.19, "below_conduction_band_eV": 1.38}]}, "structure": {"cell": {"a": 16.814, "b": 11.64, "c": 12.342, "beta": 125.02}, "sites": [["Ca", "8f", 0.0469, 0.1007, 0.4188], ["Ca", "8f", 0.2066, 0.2129, 0.3365], ["Bi", "8f", 0.0624, 0.4065, 0.4395], ["Bi", "8f", 0.0844, 0.26, 0.9888], ["Bi", "8f", 0.1472, 0.0976, 0.7683], ["Bi", "8f", 0.1911, 0.4618, 0.7844], ["O", "8f", 0.004, 0.1069, 0.9242], ["O", "8f", 0.0597, 0.3657, 0.6054], ["O", "8f", 0.0644, 0.2834, 0.1392], ["O", "8f", 0.1019, 0.062, 0.2844], ["O", "8f", 0.1452, 0.2722, 0.4532], ["O", "8f", 0.1873, 0.0826, 0.6356], ["O", "8f", 0.2002, 0.4899, 0.6216], ["O", "8f", 0.2239, 0.1844, 0.1595]], "relaxed_in": "r²SCAN", "starting_structure": "a calculated one from the Materials Project"}, "ground_state": {"method": "r²SCAN", "program": "our DFT code", "energy_above_hull_meV_per_atom": 0, "magnetic_order": "none"}, "notes_on_the_results": {"notes": ["Charges from +2 to 0 were calculated, in a supercell of 56 atoms whose images lie 10.2 Å apart. There, at one mean-value k-point, away from Γ, VASP relaxed eight defect structures with PBEsol, and then, with r²SCAN, the best at each charge that the defect held. A relaxation stops, often at its first step in the second functional, once it is predicted to gain under 4 meV more in the first or 8 meV in the second, and that gain is counted. One that runs out of steps may have up to 50 meV left. The size correction (after Kumagai and Oba) uses a static permittivity of 8 to 23 by axis. Of three sites it is on the one that is lowest at a charge of +2, by 0.18 and 0.21 eV in PBEsol. Its other charges were started only there, and on another site its levels may differ. Of the eight sites that O has, only three were calculated.", "VASP then ran DD-RSH-CAM on three of the defect's structures and on the perfect cell, with the atoms held. Those are the states that were stable in r²SCAN or might become so, and the hybrid hasn't tested any other charge. The valence-band top is the perfect cell's highest level, moved by r²SCAN's step from its k-point to the true top, and the gap of 4.6 eV is DD-RSH-CAM's by our DFT code. These values leave out spin–orbit coupling, which narrows the ground state's gap by 0.12 eV. DD-RSH-CAM's share of exact exchange falls from 100% at short range to 22% at long range, which is the inverse of the crystal's electronic permittivity, and is half way between at 0.4 Å.", "As the Fermi level rises through the gap, the defect's charge goes from +2 to +1, then 0. (+2/+1) lies 3.13 eV above the valence-band top and 1.45 eV below the conduction-band bottom. (+1/0) lies 3.19 eV above the valence-band top and 1.38 eV below the conduction-band bottom. No negative state was found to be stable in the gap.", "Counting from the valence-band top, the study from r²SCAN's energies, in HSE06's gap of 3.7 eV, has (+2/+1) at 2.36 eV; (+1/0) at 2.45 eV. That puts (+2/+1) 1.31 eV and (+1/0) 1.22 eV below HSE06's conduction-band bottom.", "At a charge of +2, its nearest Bi (at first 2.06 Å away) moves about 0.4 Å outwards, and its 3 nearest Ca (at first 2.30 to 2.36 Å away) move about 0.25 Å outwards. At a charge of +1, with one unpaired electron and 75% of the atoms' spin on one Bi, its nearest Bi (at first 2.06 Å away) moves about 0.1 Å inwards, and its 3 nearest Ca (at first 2.30 to 2.36 Å away) move about 0.25 Å outwards. At a charge of 0, its nearest Bi (at first 2.06 Å away) moves about 0.35 Å inwards, and its 3 nearest Ca (at first 2.30 to 2.36 Å away) move about 0.2 Å outwards.", "At a charge of +1, DD-RSH-CAM leaves a force of 1.0 eV/Å, net of any in the perfect cell, on an atom, so that state might gain up to some tenths of an eV by relaxing.", "No run was made at a negative charge, since the search stops where PBEsol shows no level of the defect's own for more electrons, so such a state isn't ruled out.", "The charge +1 is stable by only 0.03 eV, which is within this method's error, so it may not be stable at all. In our tests on nine oxides of Zn, Cd or main-group metals, DD-RSH-CAM's gap was always wider than the measured one, by 0.7 eV on average. So this gap may be too wide, and levels may lie nearer one edge or both than is given.", "The remaining notes are on the crystal's structure and ground state.", "Learned potentials relaxed some other structures of this formula and put them higher, and DFT didn't calculate them, so one may still be lower.", "The ground state's band edges weren't searched for again with spin–orbit coupling, so its gap with that may be too wide.", "Without spin–orbit coupling, a wide gap in r²SCAN of an oxide of Bi is typically within about 10% of the measured edge of absorption."]}, "run_times": {"this_property": ["Our DFT code, r²SCAN DFPT permittivity and Born charges with their ground state (56 atoms, 12 k-points, further k-points of its own for the field's response): 97 s on 16 vCPUs (AMD EPYC).", "Our DFT code, RPA@r²SCAN dielectric matrix at one q-point with its ground state (56 atoms, 1 k-point, 4,126 empty bands, 100 eV screening cutoff): 5.3 min on 16 vCPUs (AMD EPYC).", "Our DFT code, DD-RSH-CAM single point (56 atoms, 9 k-points): 5.2 min on 32 vCPUs (AMD EPYC).", "Our DFT code, DD-RSH-CAM's screened stand-in single point with band energies (56 atoms, 9 k-points, bands at 1 k-point): 5.7 min on 32 vCPUs (AMD EPYC).", "Our DFT code, r²SCAN single point (56 atoms, 12 k-points): 10 s on 16 vCPUs (AMD EPYC).", "Our DFT code, HSE06 single point with band energies (56 atoms, 9 k-points, bands at 1 k-point): 4.9 min on 32 vCPUs (AMD EPYC).", "Our DFT code, r²SCAN single point with band energies (56 atoms, 3×3×3 k-mesh, bands at 4 k-points): 23 s on 16 vCPUs (AMD EPYC).", "Our DFT code, r²SCAN DFPT Γ-point phonons, permittivity and Born charges with their ground state (56 atoms, 12 k-points, further k-points of its own for the field's response): 6.2 min on 16 vCPUs (AMD EPYC).", "pydefect, finite-size charge corrections, 10 runs: 2 s each on 4 vCPUs (AMD EPYC), summing to 20 s.", "Its runs, timed or not, include those on the perfect crystal, and the semilocal search for the defect's structures."]}}